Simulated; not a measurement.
{"formula": "YbRuIrSi2", "space_group": "I-4m2", "property": "optical response and colour of a metal", "method": {"name": "r²SCAN", "program": "dft", "known_error": "In our tests on 21 metals, its reflectance near 633 nm missed the measured one by 4 percentage points in the median, but by 19 to 28 in copper, TiN and AuAl₂, and in an earlier test by 38 in VN."}, "notes": ["The spectrum is that of independent particles, without local fields or spin–orbit coupling. The free electrons' damping isn't calculated, but taken as 0.1 eV. The transitions between bands are smeared by 0.1 eV, and their lifetimes, which would smooth peaks and dips, are left out.", "A reflectance is a flat surface's at normal incidence, and the colour is that of its mirror reflection in daylight. They and ε are means over polarisations. The film is free-standing and has that mean ε, and the sunlight is AM1.5G. The sphere is far smaller than the wavelength, and a value for a range is a mean over photon energy.", "These are the figures of the magnetic order that is given, and can change much with that order. The plasma energy and colour can be far off if the moments are false. Correlation, which makes the electrons of a narrow f band heavier, is left out, so the real plasma energies are probably lower. r²SCAN misplaces the f levels of Yb, so the transitions from or to them are unreliable.", "The lowest plasmon is taken as the first energy at which ε₁ rises through zero with an ε₂ under 2, or under 5 if that zero is sharp. The strongest peak of energy loss can lie far higher. Over 8 eV ε₁ often grazes zero, so the plasmon can be many eV wide, and another zero could have counted. Its energy hasn't been tested against measurement.", "The remaining notes are on the crystal's structure and ground state.", "r²SCAN binds trivalent Yb too weakly, by about 0.6 eV for each Yb atom beyond its usual error, and divalent YbCl₂ by 0.4, in our tests against measurement. It also puts Yb's filled 4f levels too high, which narrows the gap of a compound of divalent Yb or closes it."], "caution": "The crystal's structure or ground state is in some doubt; see the notes after the results.", "values": {"unscreened_plasma_energy_of_free_electrons_eV": 3.82, "least_unscreened_plasma_energy_over_polarisations_eV": 3.53, "polarisation_of_plasmon_and_onset": "along c", "lowest_plasmon_eV": 17.76, "interband_onset_eV": null, "reflectance_percent": {"450 nm": 42, "550 nm": 45, "633 nm": 47, "650 nm": 46}, "permittivity_at_633_nm": {"ε1": 3.5, "ε2": 16}, "interband_ε2": {"0.5 eV": 53, "0.75 eV": 36, "1 eV": 24, "1.25 eV": 15, "1.5 eV": 14, "2 eV": 16, "3 eV": 9.8, "5 eV": 6.5}, "colour_CIELAB": {"L*": 74, "a*": 0, "b*": 4, "C*": 4}, "sunlight_absorbed_by_an_opaque_piece_percent": 48, "daylight_through_a_10_nm_film_percent": 30, "width_of_hyperbolic_range_eV": 0.0, "absorption_of_a_small_sphere_in_water_um2_per_um3": {"400 to 700 nm": 18, "700 to 1350 nm": 7.7}, "mean_interband_ε2_from_800_to_2500_nm": 26}, "structure": {"cell": {"a": 4.115, "c": 9.699}, "sites": [["Yb", "2a", 0, 0, 0], ["Ru", "2c", 0, 0.5, 0.25], ["Ir", "2d", 0, 0.5, 0.75], ["Si", "4e", 0, 0, 0.3715]], "relaxed_in": "r²SCAN", "starting_structure": "a calculated one from the Open Quantum Materials Database"}, "ground_state": {"method": "r²SCAN", "program": "dft", "energy_above_hull_meV_per_atom": 0, "magnetic_order": "ferromagnetic"}, "notes_on_the_results": {"notes": ["The free electrons' plasma energy is 3.82 eV (3.5 across c and 4.4 along c). The plasmon is given for light polarised along c, where the crystal conducts best. That polarisation's ε₁ first rises through zero at 1.81 eV, but with an ε₂ of 10 that is too damped to count as a plasmon. The lowest zero that is sharp, or has little loss, is the plasmon at 17.76 eV.", "For light polarised along c, the ε₂ of the transitions between bands is already over 1 at 0.3 eV, the lowest energy that is looked at, so no onset is given. A clear window, in which it stays under 1 just above the plasmon, is looked for only where the plasmon lies under 5 eV.", "At 633 nm, depending on the polarisation, it reflects 48% across c and 44% along c, a contrast of 4 points.", "Between 0.5 and 5 eV, a small sphere of it in water absorbs with its most prominent peak at 4.88 eV, where its cross-section for each volume is 51 μm² per μm³ and ε is 0.45 + 6.5i for the polarisation that absorbs most. The sphere's plasmon needs ε₁ near −3.5 and a small ε₂.", "From 1.26 eV to 1.81 eV, ε₁ is negative for one polarisation and positive for another, and that is the widest of several such stretches. But to count as hyperbolic it has to be larger in size than ε₂ in both, and no such range is 0.05 eV wide. Within that stretch it comes nearest at 1.60 eV, where ε is 6.9 + 17i across c and −5.0 + 9.7i along c.", "The remaining notes are on the crystal's structure and ground state.", "DFT often gives a metal weak moments that the real one lacks, so this one's may not be real.", "Spin–orbit coupling takes the ground state's density of states at the Fermi level from 0.82 to 1.41 per eV per atom. So large a change may come from a sharp peak, and is then unreliable.", "Spin–orbit coupling takes the ground state's largest spin moment from 0.33 to 0.21 μB."]}, "run_times": {"this_property": ["r²SCAN single point with independent-particle optics (5 atoms, 1,152 k-points, 41 empty bands, k·p interpolation between the k-points, spin-polarised): 67 min on 4 vCPUs (Intel Xeon)."]}}